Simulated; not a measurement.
{"formula": "Ti2TaC2", "space_group": "C2/c", "property": "orbital make-up of the electronic states", "method": {"name": "r²SCAN, with Löwdin's projections of the states", "program": "our DFT code", "known_error": "In our tests on 61 crystals, our DFT code and VASP agreed within 0.05 eV on a centre and 1 point on a share nine times in ten, but another choice of orbitals often changes a share by 10 to 60% of itself, and typically moves a centre by 0.1 eV, or by 0.3 for an early metal's d and 0.7 for a metal's p."}, "notes": ["Our DFT code projects the states on free atoms' orbitals, made orthogonal by Löwdin's method, and our own script averages over energy, so counts and shares are approximate.", "A shell's centre is the mean energy of the middle 80% of its filled states, over all its element's atoms, and its marks are the means around their 10% and 90% points. Its count includes its share of the bonds, so a formally empty shell has one too.", "Energies are from the Fermi level, and states are counted down to −17 eV. A shell may have gaps between its marks, so its centre is a mean and needn't be a level. Weight in a distant band can pull a mark far out, and the centre too.", "Densities of states are of both spins, and are converged to about 5%, except beside narrow peaks and in dips. Those at the Fermi level are averaged over about 0.1 eV, so beside a steep edge they take in its tail.", "The rest of the states lies in shells that aren't named, such as most elements' outer s, or in no orbital, as between the atoms. Most metals' empty p shells aren't projected on, so their neighbours' counts and shares take in part of that weight.", "These states are calculated without spin–orbit coupling, which would split Ta 5d."], "values": {"filled_shells": {"Ti 3d": {"electrons_per_atom": 2.8, "centre_eV": -2.46, "lower_mark_eV": -6.9, "upper_mark_eV": -0.4}, "Ta 5d": {"electrons_per_atom": 3.8, "centre_eV": null, "lower_mark_eV": null, "upper_mark_eV": -0.7}, "C 2p": {"electrons_per_atom": 3.4, "centre_eV": -3.91, "lower_mark_eV": -5.7, "upper_mark_eV": -2.4}}, "states_at_the_fermi_level_per_eV_per_atom": 0.4, "mean_states_per_eV_per_atom_in_ranges_from_the_fermi_level": {"−1.5 to 0 eV": 0.48, "−0.3 to 0 eV": 0.43, "0 to 0.3 eV": 0.41, "0 to 1.5 eV": 0.48}, "shares_at_the_fermi_level_percent": {"Ti 3d": 61, "Ta 5d": 25, "C 2p": 10, "the rest": 4}, "states_at_the_fermi_level_per_eV_per_atom_of_its_element": {"Ti 3d": 0.62, "Ta 5d": 0.51, "C 2p": 0.097}}, "structure": {"cell": {"a": 5.321, "b": 9.258, "c": 5.337, "beta": 108.61}, "sites": [["Ti", "4e", 0, 0.0693, 0.25], ["Ti", "4e", 0, 0.7522, 0.25], ["Ta", "4e", 0, 0.4308, 0.25], ["C", "8f", 0.2484, 0.0855, 0.0015]], "relaxed_in": "r²SCAN", "starting_structure": "a calculated one from the Alexandria database"}, "ground_state": {"method": "r²SCAN", "program": "our DFT code", "energy_above_hull_meV_per_atom": 71, "magnetic_order": "none"}, "notes_on_the_results": {"notes": ["Part of Ta 5d lies far down, among the s bands, which pull its lower mark down to −9.0 eV, and can pull its centre too, which comes out at −3.48 eV, so neither is given as a value.", "Within 1.5 eV of the Fermi level the density of states, per eV and atom and averaged over about 0.1 eV, is highest (0.78) at −1.45 eV. Within 1.5 eV of the Fermi level it is lowest (0.40) at +0.10 eV."]}, "run_times": {"this_property": ["Our DFT code, r²SCAN single point with density of states (10 atoms, 448 k-points, 2,925-point k-mesh for the density of states): 30 s on 16 vCPUs (AMD EPYC)."]}}